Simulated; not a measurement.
{"formula": "CaCrO3", "space_group": "P-1", "property": "electric field gradients and quadrupole couplings", "method": {"name": "r²SCAN+U (U = 1 eV on Cr)", "program": "dft", "known_error": "In our tests on 74 crystals, none a known magnet or with a U, 83 quadrupole couplings lay typically 10% from the measured ones, but small ones can be far off, and in four salts with nearly degenerate d orbitals Fe's Mössbauer splittings were mostly 1.6 to 3 times too large."}, "notes": ["The gradients are for atoms at rest. Vzz is the tensor's principal value of largest size. A coupling is the size of eQVzz/h, for the isotope's tabulated quadrupole moment Q (Stone, IAEA, INDC(NDS)-0833, 2021). A site's number counts its element's sites in the structure's order.", "The gradients are those of the magnetic state, whose order, uneven filling of the orbitals or slight distortion can give a site a gradient or an asymmetry that the structure's symmetry forbids. Where it makes a site's atoms differ, the largest is given. An NQR line leaves out the hyperfine field of that order, which would split it.", "The remaining notes are on the crystal's structure and ground state.", "r²SCAN+U can choose the wrong magnetic order, or give one to a crystal that really has none."], "caution": "Some of these results are doubtful; see the notes after them.", "structure": {"cell": {"a": 5.12, "b": 5.214, "c": 5.689, "alpha": 92.33, "beta": 113.9, "gamma": 118.86}, "sites": [["Ca", "2i", 0.2263, 0.3598, 0.0987], ["Cr", "2i", 0.1845, 0.8293, 0.5236], ["O", "2i", 0.0426, 0.98, 0.7199], ["O", "2i", 0.2505, 0.568, 0.7134], ["O", "2i", 0.3334, 0.8196, 0.2761]], "relaxed_in": "r²SCAN+U (U = 1 eV on Cr)", "starting_structure": "a calculated one from the Alexandria database"}, "values": {"sites": {"Ca": {"Vzz_1e21_V_per_m2": 0.85, "asymmetry": 0.7, "isotope": "43Ca", "quadrupole_coupling_size_MHz": 0.835, "highest_NQR_line_MHz": 0.17}, "Cr": {"Vzz_1e21_V_per_m2": -5.66, "asymmetry": 0.74, "isotope": "53Cr", "quadrupole_coupling_size_MHz": 20.5, "highest_NQR_line_MHz": 11.2}, "O1": {"Vzz_1e21_V_per_m2": -4.39, "asymmetry": 0.58, "Vzz_axis": "at 84° to its shortest bond (to Cr)", "isotope": "17O", "quadrupole_coupling_size_MHz": 2.72, "highest_NQR_line_MHz": 0.77}, "O2": {"Vzz_1e21_V_per_m2": 2.2, "asymmetry": 0.62, "Vzz_axis": "at 25° to its shortest bond (to Cr)", "isotope": "17O", "quadrupole_coupling_size_MHz": 1.36, "highest_NQR_line_MHz": 0.383}, "O3": {"Vzz_1e21_V_per_m2": 3.17, "asymmetry": 0.95, "Vzz_axis": "at 24° to its shortest bond (to Cr)", "isotope": "17O", "quadrupole_coupling_size_MHz": 1.97, "highest_NQR_line_MHz": 0.524}}}, "ground_state": {"method": "r²SCAN+U", "program": "dft", "energy_above_hull_meV_per_atom": 97, "magnetic_order": "ferromagnetic"}, "notes_on_the_results": {"notes": ["By Löwdin's projections, O1's p orbital along the axis of Vzz holds 1.75 electrons, and the two across it 1.62 each on average; O2's p orbital along the axis of Vzz holds 1.61 electrons, and the two across it 1.67 each on average; O3's p orbital along the axis of Vzz holds 1.59 electrons, and the two across it 1.68 each on average. These counts move charge from anions to cations, so they compare only between sites with like neighbours, and to about 0.03 electron. In our tests an imbalance of under 0.2 electron followed the gradient poorly.", "Where the asymmetry is near 1, Vzz's sign and axis say little.", "The remaining notes are on the crystal's structure and ground state.", "Another structure of this formula, one from the Materials Project in space group Pnma, lies 52 meV per atom below the crystal.", "The electrons with a U may settle in several states, and this is the lowest that a search found in this cell.", "In our tests on oxides of tetravalent or pentavalent Cr, so narrow a gap in r²SCAN with a U was typically a quarter of HSE06's. So it may be several times too narrow, though the only one that we could set against measurement was too wide."]}, "run_times": {"this_property": ["r²SCAN+U single point with electric field gradients (10 atoms, 384 k-points, spin-polarised): 13 s on 16 vCPUs (AMD EPYC).", "r²SCAN+U single point (10 atoms, 384 k-points, spin-polarised): 45 s on 16 vCPUs (Intel Xeon).", "Together these used 15 vCPU-minutes."]}}